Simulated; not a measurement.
{"formula": "KPbFe2I8", "space_group": "P1", "property": "magnetic ground state among collinear orders", "method": {"name": "r²SCAN+U+rVV10 (U = 2.5 eV on Fe)", "program": "dft", "known_error": "On oxides and halides with a U in our tests, it told rightly whether a magnet has a net moment or is an antiferromagnet in 158 of 184, missed measured ordered moments by 0.3 μB on average, and gave an order to 10 of 11 that really have none. Its competing phases and elements may have used any of our builds. Put on one zero, their energies agreed within 0.13 meV per atom in nine of ten, but about one magnetic run in fifty ended in another state."}, "notes": ["The moments are spins alone, and a site's is that within a sphere whose radius is about 0.4 of its atom's shortest bond.", "A label such as Fe1 counts that element's sites, in the structure's order.", "The values with spin–orbit coupling rest on a further run, with no atom moved and the spins started along c. All the others leave it out.", "In our tests on five chlorides and bromides, the gap in r²SCAN with a U was up to 1.5 eV too narrow.", "With spin–orbit coupling a gap in r²SCAN+U+rVV10 is usually too narrow, so it needn't be nearer the real one than the gap without.", "With a U, an order of the d orbitals can distort a crystal far more than it really does."], "caution": "Some of these results are doubtful; see the notes after them.", "values": {"magnetic_order": "antiferromagnetic", "kind_of_order_is_decided_in_this_method": true, "net_moment_μB_per_formula_unit": 0.0, "site_moments_μB": {"Fe1": [3.56, -3.56], "Fe2": [3.81, -3.81], "I4": [0.04, -0.04], "I8": [0.14, -0.14], "I7": [0.1, -0.1], "I5": [0.11, -0.11], "I2": [0.11, -0.11]}, "with_spin_orbit": {"sizes_of_spin_moments_μB": {"Fe": {"from": 3.55, "to": 3.79}}}, "without_it_on_the_same_k_points": {"sizes_of_spin_moments_μB": {"Fe": {"from": 3.56, "to": 3.81}}}, "list_of_orders": [{"order": "the ground state's order (spins opposed in none of the Fe1–Fe2 pairs at 6.37 Å, all at 6.70 Å, all at 6.84 Å and half at 7.04 Å)", "energy_meV_per_magnetic_atom": -7.2}, {"order": "spins opposed in all of the Fe1–Fe2 pairs at 6.37 Å, none at 6.70 Å, none at 6.84 Å and all at 7.04 Å", "energy_meV_per_magnetic_atom": -6.0}, {"order": "spins opposed in none of the Fe1–Fe2 pairs at 6.37 Å, none at 6.70 Å, none at 6.84 Å and half at 7.04 Å", "energy_meV_per_magnetic_atom": -5.8}, {"order": "spins opposed in none of the Fe1–Fe2 pairs at 6.37 Å, all at 6.70 Å, none at 6.84 Å and all at 7.04 Å", "energy_meV_per_magnetic_atom": -5.3}, {"order": "parallel spins", "energy_meV_per_magnetic_atom": 0}]}, "structure": {"cell": {"a": 7.255, "b": 7.331, "c": 10.717, "alpha": 91.03, "beta": 90.51, "gamma": 117.92}, "sites": [["K", "1a", 0, 0, 0], ["Pb", "1a", 0.1004, 0.0965, 0.4403], ["Fe", "1a", 0.3979, 0.7386, 0.1912], ["Fe", "1a", 0.7998, 0.4555, 0.7106], ["I", "1a", 0.0446, 0.7139, 0.2807], ["I", "1a", 0.1411, 0.4796, 0.6278], ["I", "1a", 0.3927, 0.3783, 0.2318], ["I", "1a", 0.4358, 0.809, 0.9542], ["I", "1a", 0.4791, 0.1278, 0.6312], ["I", "1a", 0.7262, 0.077, 0.2882], ["I", "1a", 0.7845, 0.79, 0.6559], ["I", "1a", 0.7996, 0.436, 0.9468]], "relaxed_in": "r²SCAN+U+rVV10 (U = 2.5 eV on Fe)", "starting_structure": "a calculated one from the Alexandria database"}, "ground_state": {"method": "r²SCAN+U+rVV10", "program": "dft", "energy_above_hull_meV_per_atom": 80}, "notes_on_the_results": {"notes": ["By their coarse meshes of k-points, the list's energies can be several meV off.", "The crystal's relaxation began in space group P-3 with 12 atoms in the primitive cell, and didn't keep that symmetry.", "Spins are parallel out to 6.36 Å, and opposed in all of the Fe1–Fe2 pairs at 6.70 Å and in all at 6.82 Å. With its spins parallel, the net moment is 9.00 μB per formula unit, which counts the spin outside the spheres too.", "This is the lowest state found from 17 collinear starts. The list's distances and energies, per Fe, are from rougher runs with fewer k-points, on the structure relaxed from parallel spins. With the two compared states relaxed and with the full k-points, this state lies 7.2 meV per Fe below parallel spins. The list leaves out further states, from −5.2 up.", "The electrons with a U may settle in several states, and this is the lowest that a search found in this cell. The orbitals with a U have less symmetry than the starting structure, and the atoms were free to follow. A run that starts from free atoms' orbitals, with high parallel spins, ends instead in a metal. That lies 47 meV per atom above the lowest state that a search of the orbitals finds, with both on a starting guess that a learned potential had relaxed and DFT hadn't.", "The ground state's band edges weren't searched for again with spin–orbit coupling, so its gap with that may be too wide."]}}